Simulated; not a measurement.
{"formula": "MoSe2", "space_group": "P6_3/mmc", "property": "point defect", "of": {"defect": "F on Se's site"}, "method": {"name": "r²SCAN+rVV10 supercell at one k-point, searched from several starting structures in PBEsol, corrected for its size, and set against HSE06's band edges, with the energies of the states that are stable or nearly so from a larger supercell of 114 atoms", "program": "VASP 6.6.1, with our DFT code for the band edges and the permittivity, and pydefect 0.10.1 for the correction", "known_error": "Twenty donors' levels were 0.15 eV from measured ones on average, but the seven deeper than 0.1 eV were 0.4 off and the worst 1.4; formation energies were 0.5 eV off for Schottky and Frenkel pairs, nearly all in halides, and a like calculation of neutral oxygen vacancies was 0.8 eV off; those tests had no larger supercell."}, "notes": ["Charges from +1 to −1 were calculated, in a supercell of 54 atoms whose images lie 9.9 Å apart. There, at one mean-value k-point, away from Γ, VASP relaxed eight defect structures with PBEsol, and then, with r²SCAN+rVV10, the best at each charge that the defect held. A relaxation stops, often at its first step in the second functional, once it is predicted to gain under 4 meV more in the first or 8 meV in the second, and that gain is counted. One that runs out of steps may have up to 50 meV left. The size correction (after Kumagai and Oba) uses a static permittivity of 6.8 to 16.4 by axis.", "F₂ is taken as no richer than at 1000 K and 1 bar, and all else is at 0 K."], "caution": "Some of these results are doubtful; see the notes after them.", "values": {"host_band_gap_eV": 1.39, "stable_charges": [1, 0, -1], "transition_levels": [{"charges": "+1/0", "above_valence_band_eV": 0.76, "below_conduction_band_eV": 0.63}, {"charges": "0/-1", "above_valence_band_eV": 1.36, "below_conduction_band_eV": 0.03}], "formation_energy_with_fermi_level_at_valence_band_top_eV": {"+1": 0.8, "0": 1.55, "-1": 2.91}, "formation_energy_with_fermi_level_in_mid_gap_eV": 1.49, "growth_for_these_energies": {"favours_the_defect": "most", "chemical_potentials_from_elements_at_0_K_eV": {"F": -3.47, "Se": -1.13}, "in_equilibrium_with": ["elemental Mo", "solid MoF₃ from the Materials Project"]}, "unpaired_electrons": {"+1": 0, "0": 1, "-1": 0}, "capture_of_a_carrier": {"charge_before": 0, "captures": "hole", "zero_phonon_line_eV": 0.76, "relaxation_energy_eV": 0.37, "mean_phonon_energy_meV": 20, "huang_rhys_factor": 18.5, "classical_barrier_to_nonradiative_capture_eV": 0.1, "emission_peak_if_radiative_eV": 0.38, "emission_width_at_300_K_eV": 0.34}}, "structure": {"cell": {"a": 3.305, "c": 13.092}, "sites": [["Mo", "2c", "1/3", "2/3", 0.25], ["Se", "4f", "1/3", "2/3", 0.6234]], "relaxed_in": "r²SCAN+rVV10", "starting_structure": "a calculated one from the Materials Project"}, "ground_state": {"method": "r²SCAN+rVV10", "program": "our DFT code", "energy_above_hull_meV_per_atom": 0, "magnetic_order": "none"}, "notes_on_the_results": {"notes": ["Aligned by the mean electrostatic potential, HSE06's valence-band top lies 0.22 eV below r²SCAN+rVV10's, and its conduction-band bottom 0.20 eV above r²SCAN+rVV10's, whose gap is 0.98 eV with the supercell's settings. Unless it is said below, a deep level stays put while those edges move, so its depth changes by that edge's shift.", "With r²SCAN+rVV10, VASP also relaxed the states that are stable or nearly so in a larger supercell, of 114 atoms whose images lie 14.4 Å apart, and corrected them likewise. That changed their energies by −0.09 eV at +1, +0.01 eV at 0, −0.03 eV at 0 with the electron trapped and −0.06 eV at −1. The results include those changes, while the structures, the relaxation that follows a capture and any other state's energy are the first cell's. Counting from the valence-band top, the first cell alone gave (+1/0) at 0.66 eV. A still larger cell might move (+1/0) by up to as much again, either way.", "At a charge of +1, it has 3 Mo at 2.22 Å, where Se had 3 Mo at 2.53 Å, and lies 0.5 Å off the site. At a charge of 0, with one unpaired electron and 77% of the atoms' spin on one Mo, it has 2 Mo at 2.16 Å, where Se had 3 Mo at 2.53 Å, and lies 0.5 Å off the site. At a charge of −1, it has 2 Mo at 2.16 Å, where Se had 3 Mo at 2.53 Å, and lies 0.5 Å off the site.", "At a charge of 0 the defect can capture a hole from the valence-band top, which frees 0.76 eV. The atoms then move, by 2.8 amu^½ Å in mass-weighted distance, and give 0.37 eV to phonons, so the emission peaks at 0.38 eV. By the forces that set off that motion, the phonons' mean energy is 20 meV, and so the Huang–Rhys factor is 19. That makes the band 0.20 eV wide at half its height in the cold, and 0.34 eV at 300 K. The two states' parabolas cross 0.10 eV up, which is the classical barrier to capture without light. Any error in HSE06's gap passes into these energies. Stiff modes rule the phonons' mean energy, so the Huang–Rhys factor is a lower bound. In our tests in GaN, this method's emission peaks were 0.15 to 0.9 eV too low.", "The level (0/−1) lies inside r²SCAN's own conduction band, and would leave the gap if it moved with that edge to HSE06's. The level (0/−1) lies so near the conduction-band bottom that the charge −1 may not be stable. Only the nearest neighbours are listed, so longer bonds may be left out.", "The remaining notes are on the crystal's structure and ground state.", "At its size, the gap in r²SCAN+rVV10 is typically 20 to 40% too narrow, by our tests, and can be under half the real one."]}, "run_times": {"this_property": ["Our DFT code, r²SCAN single point, 2 runs (6 atoms): 9 s (98 k-points) and 13 s (363 k-points) on 4 vCPUs (Intel Xeon).", "Our DFT code, r²SCAN single point with band energies, 3 runs (6 atoms): from 6 s (243 k-points, bands at 4 k-points) to 12 s (98 k-points, bands at 18 k-points) on 4 vCPUs, summing to 26 s.", "Our DFT code, HSE06 single point with band energies (6 atoms, 128 k-points, bands at 3 k-points): 28 s on 16 vCPUs (AMD EPYC).", "Our DFT code, r²SCAN DFPT Γ-point phonons, permittivity and Born charges with their ground state (6 atoms, 300 k-points, 300-point k-mesh for the density and further k-points of its own for the field's response): 25 s on 16 vCPUs (AMD EPYC).", "pydefect, finite-size charge corrections, 15 runs: 2 to 3 s each on 4 vCPUs, summing to 36 s.", "Its runs, timed or not, include those on the perfect crystal, and any on an element, but not those behind its hull of competing phases."]}}